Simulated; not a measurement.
{"material": "amorphous SiO₂/largely crystalline HfO₂ with an oxide layer of 50% Dy and 50% Hg", "family": "dipole layers between amorphous silica and largely crystalline hafnia", "design": {"dopant": "Hg", "codopant": "Dy", "share": 50}, "added_cations_1e14_per_cm2": {"Dy": 3.63, "Hg": 3.63}, "method": "Learned potentials made this structure. NEP89 quenched the two films, and PET-MAD relaxed them, and then, with every mass set to 25 u, melted the middle of the stack at 5000 K, held it at 3200 K for 4.5 ps, cooled it to 1400 K in 9 ps and then to 100 K, and relaxed it. r²SCAN in our DFT code at 500 eV (PAW, Γ point, dipole correction) then relaxed it for up to 12 steps, towards 0.12 eV/Å. Atoms tagged 0 stayed where the potentials put them, and those tagged 2 moved as one body. The undoped stacks' and crystalline oxides' values were calculated beforehand in our DFT code, with the same PAW files. A threshold shift is the vacuum step of a blank, which is the same stack with a layer of HfO₂, less this stack's. The learned potential is poor for open 4f shells, so it melted Y in place of Dy, and only the DFT relaxation tells the two apart. There Dy is trivalent, with its 4f electrons held in the core, so their levels are left out of the gap.", "check_against_measurements": "This method missed its check: for six elements, differences between mean shifts were 0.32 V off, where 0.25 was allowed and predicting no change gives 0.44. That supports a large change's direction, and not its size. The other quantities are unchecked. Measured with Dy alone, in other stacks: about −0.25 V from a 1 nm cap, of which an unknown share reached the interface (Van Elshocht et al., Journal of Vacuum Science and Technology B 27, 209, 2009). No measured shift was compared for Hg.", "limits": "There is no silicon channel, gate metal or fixed charge, and the layer was put at the interface by hand. The potentials have no explicit long-range electrostatics. PET-MAD's energies favour large dipoles more than r²SCAN's do, so it probably exaggerates differences between layers. The slab's free faces can set its gap. The melt's height is fixed by an assumed volume for each oxide, which the added thickness mostly repeats.", "note": "This is one small glass. Its step scatters from glass to glass by 0.6 to 1.2 V, depending on the layer, so only the mean of many is a prediction. A state's shares are as our DFT code divides it among the atoms, and another division would give other shares.", "caution": "Some of these results are doubtful; see the notes after them.", "zero_of_the_shifts": "The blank only adds HfO₂ to HfO₂, which should shift nothing, yet its vacuum step lies 0.26 ± 0.05 V from that of the stack with no layer, for an unknown cause. So the zero of these shifts is unsure by about that much, and those from the blank were mostly more negative than the measured ones.", "r2SCAN": {"vacuum_step_hafnia_less_silica_eV": -0.341, "slab_gap_eV": 3.149, "highest_filled_state_shares": {"O": 0.64, "Si": 0.01, "Hf": 0.04, "Hg": 0.31, "Dy": 0.0}, "lowest_empty_state_shares": {"O": 0.47, "Si": 0.01, "Hf": 0.07, "Hg": 0.41, "Dy": 0.04}, "threshold_shift_V": -1.047, "largest_force_left_eV_per_angstrom": 0.082, "dopants": {"Dy": {"effective_coordination_number": 4.96, "oxygen_bond_angstrom": 2.231, "share_of_its_oxygens_on_Si": 0.47, "share_of_its_oxygens_on_Hf": 0.53}, "Hg": {"effective_coordination_number": 1.99, "oxygen_bond_angstrom": 2.134, "share_of_its_oxygens_on_Si": 0.29, "share_of_its_oxygens_on_Hf": 0.57}}, "Si_O_Si_bridges": 44, "oxygens_on_one_Si": 8, "O_O_bonds": 1}, "structure_from_the_learned_potentials": {"cell_angstrom": [10.5, 10.5, 29.0], "elements": "O O O Si O O Si Si O O O O O O Si O O Si Si O O O Si O O Si Si Si Si O O O Si Si O O O O O O O O O Si O Si O O O O O O Si Si Si O Si O Si O Si O O Si O Si Si O O O O O O O Hf O O O Hf O O O Hf O O O O Hf Hf Hf O Hf Hf Hf O Hf Hf O Hf O Hf Hf O O O Hf Hf O O O O O Hf O O O Hf O O O Hf Hf O Hf O Hf Hf O O O O O O O O O Hf O O O O O O O O O Hg O O Dy Dy O Hg O Dy Dy O O Hg O O Hg", "tags": "001010111011001110000110000011110101011110001100110011000111111100001100212122211211121222112121112111212212211112122212222121111112221122221212111111111111111111", "positions_angstrom": [[1.993, 1.491, 8.77], [4.124, 2.274, 7.373], [3.352, 9.124, 9.839], [9.264, 4.665, 5.849], [9.172, 9.133, 10.152], [5.684, 2.677, 5.342], [4.872, 9.169, 9.227], [3.506, 4.608, 10.818], [8.086, 0.947, 10.083], [8.797, 4.752, 7.404], [7.912, 6.376, 13.612], [0.64, 5.578, 9.219], [2.145, 7.383, 7.833], [10.11, 0.345, 8.526], [5.949, 6.246, 9.747], [1.117, 10.088, 11.321], [4.496, 5.697, 10.249], [0.971, 0.713, 7.763], [4.201, 2.12, 5.767], [4.209, 0.537, 5.405], [8.827, 8.846, 5.858], [3.455, 3.415, 9.713], [8.714, 10.317, 9.118], [0.707, 1.694, 6.48], [6.186, 9.282, 5.838], [2.077, 8.446, 6.601], [9.853, 7.606, 6.168], [4.667, 9.713, 6.226], [4.143, 4.533, 13.643], [5.619, 9.333, 13.001], [2.096, 5.343, 11.26], [6.71, 5.036, 8.901], [0.854, 7.152, 8.798], [8.726, 3.873, 11.346], [7.365, 2.613, 7.472], [6.672, 6.635, 11.165], [4.688, 10.034, 7.815], [6.672, 1.075, 12.261], [2.629, 8.024, 12.2], [1.023, 7.995, 10.121], [3.855, 3.782, 12.186], [10.065, 7.369, 7.795], [2.804, 2.816, 5.194], [7.881, 3.848, 8.39], [4.41, 3.358, 14.749], [8.183, 1.092, 11.69], [1.689, 9.894, 7.205], [1.978, 3.761, 7.471], [9.921, 4.975, 11.522], [5.735, 9.946, 10.359], [3.549, 8.567, 5.925], [7.71, 10.076, 7.862], [5.433, 10.492, 11.898], [0.737, 4.69, 10.567], [2.926, 2.761, 8.34], [8.186, 3.61, 5.176], [1.425, 3.113, 6.086], [5.567, 7.671, 8.991], [10.045, 9.342, 11.543], [9.183, 10.492, 12.336], [6.866, 5.809, 12.572], [8.987, 2.454, 12.084], [7.352, 4.345, 12.014], [2.204, 8.812, 10.917], [9.304, 6.249, 5.432], [7.235, 2.443, 5.85], [7.643, 9.903, 6.251], [7.726, 0.898, 5.56], [8.624, 3.514, 9.761], [0.96, 3.12, 10.639], [0.268, 4.088, 5.515], [0.856, 7.983, 5.617], [8.259, 4.864, 23.772], [4.36, 4.504, 19.933], [1.715, 3.111, 23.396], [10.44, 5.157, 14.553], [8.257, 1.365, 23.767], [0.244, 10.112, 22.01], [9.63, 8.361, 22.297], [4.218, 1.407, 20.174], [9.515, 3.152, 18.047], [0.242, 3.113, 22.008], [4.968, 8.317, 18.096], [9.333, 10.428, 18.03], [9.504, 4.975, 20.268], [2.966, 10.119, 21.812], [1.255, 8.35, 19.936], [1.716, 10.112, 23.398], [1.716, 6.611, 23.392], [6.966, 6.612, 23.4], [6.794, 4.443, 16.885], [2.889, 3.118, 19.687], [4.382, 8.364, 22.294], [2.584, 9.767, 19.826], [3.01, 8.364, 23.764], [8.156, 10.236, 19.6], [8.116, 6.508, 19.702], [6.373, 6.901, 18.724], [6.963, 3.111, 23.396], [4.224, 6.321, 17.368], [8.323, 3.165, 19.72], [2.747, 2.614, 16.003], [0.567, 1.363, 23.824], [6.99, 1.699, 19.294], [3.01, 4.861, 23.762], [9.63, 1.362, 22.296], [0.08, 1.426, 18.225], [5.819, 8.366, 23.824], [5.492, 3.111, 22.006], [5.937, 1.322, 16.533], [9.435, 1.394, 20.172], [1.905, 2.14, 13.986], [5.223, 1.012, 18.443], [2.968, 6.614, 21.808], [2.384, 7.831, 15.036], [5.494, 6.614, 22.01], [4.377, 1.361, 22.296], [0.569, 4.865, 23.822], [8.858, 8.371, 20.109], [8.218, 10.112, 21.813], [6.965, 10.112, 23.396], [9.628, 4.862, 22.297], [8.26, 8.362, 23.77], [5.507, 5.078, 18.356], [0.569, 8.359, 23.823], [0.755, 6.418, 19.401], [2.506, 6.22, 16.242], [3.9, 2.688, 17.793], [2.942, 5.442, 14.143], [1.28, 1.475, 16.651], [7.035, 4.681, 19.655], [8.216, 6.612, 21.814], [0.244, 6.612, 22.002], [5.818, 4.862, 23.821], [6.375, 9.753, 18.747], [0.319, 6.257, 15.484], [4.381, 4.862, 22.292], [5.816, 1.362, 23.823], [2.963, 3.108, 21.809], [3.009, 1.364, 23.772], [1.584, 6.921, 17.761], [8.214, 3.116, 21.812], [4.13, 8.491, 20.131], [5.496, 10.113, 22.004], [1.668, 1.268, 19.451], [5.369, 8.667, 16.279], [10.443, 2.469, 14.461], [1.938, 4.25, 16.427], [10.184, 8.12, 12.537], [1.191, 6.789, 13.377], [2.16, 1.704, 11.829], [4.002, 0.72, 11.912], [7.103, 10.178, 15.705], [5.491, 5.41, 13.398], [9.267, 4.869, 16.462], [6.551, 2.979, 15.366], [8.661, 3.061, 15.175], [9.461, 6.338, 18.227], [4.111, 8.642, 14.224], [1.616, 4.601, 19.495], [3.742, 10.066, 18.128], [8.116, 8.363, 14.275]]}, "structure_after_r2SCAN": {"cell_angstrom": [10.5, 10.5, 29.0], "elements": "O O O Si O O Si Si O O O O O O Si O O Si Si O O O Si O O Si Si Si Si O O O Si Si O O O O O O O O O Si O Si O O O O O O Si Si Si O Si O Si O Si O O Si O Si Si O O O O O O O Hf O O O Hf O O O Hf O O O O Hf Hf Hf O Hf Hf Hf O Hf Hf O Hf O Hf Hf O O O Hf Hf O O O O O Hf O O O Hf O O O Hf Hf O Hf O Hf Hf O O O O O O O O O Hf O O O O O O O O O Hg O O Dy Dy O Hg O Dy Dy O O Hg O O Hg", "tags": "001010111011001110000110000011110101011110001100110011000111111100001100212122211211121222112121112111212212211112122212222121111112221122221212111111111111111111", "positions_angstrom": [[1.993, 1.491, 8.77], [4.124, 2.274, 7.373], [3.364, 9.138, 9.802], [9.264, 4.665, 5.849], [9.174, 9.131, 10.138], [5.684, 2.677, 5.342], [4.889, 9.166, 9.214], [3.524, 4.629, 10.78], [8.093, 0.96, 10.067], [8.797, 4.752, 7.404], [7.946, 6.358, 13.555], [0.638, 5.584, 9.21], [2.145, 7.383, 7.833], [10.11, 0.345, 8.526], [5.968, 6.257, 9.702], [1.133, 10.104, 11.279], [4.519, 5.717, 10.218], [0.971, 0.713, 7.763], [4.201, 2.12, 5.767], [4.209, 0.537, 5.405], [8.827, 8.846, 5.858], [3.484, 3.43, 9.682], [8.712, 10.319, 9.118], [0.707, 1.694, 6.48], [6.186, 9.282, 5.838], [2.077, 8.446, 6.601], [9.853, 7.606, 6.168], [4.667, 9.713, 6.226], [4.186, 4.571, 13.564], [5.681, 9.302, 12.94], [2.118, 5.371, 11.22], [6.707, 5.032, 8.862], [0.854, 7.152, 8.798], [8.733, 3.888, 11.33], [7.365, 2.613, 7.472], [6.733, 6.657, 11.088], [4.688, 10.034, 7.815], [6.691, 1.078, 12.243], [2.678, 8.06, 12.161], [1.037, 8.009, 10.105], [3.893, 3.794, 12.127], [10.065, 7.369, 7.795], [2.804, 2.816, 5.194], [7.881, 3.848, 8.39], [4.505, 3.405, 14.653], [8.2, 1.106, 11.675], [1.689, 9.894, 7.205], [1.978, 3.761, 7.471], [9.931, 4.98, 11.498], [5.775, 9.936, 10.324], [3.549, 8.567, 5.925], [7.71, 10.076, 7.862], [5.476, 10.475, 11.867], [0.753, 4.697, 10.559], [2.926, 2.761, 8.34], [8.186, 3.61, 5.176], [1.425, 3.113, 6.086], [5.571, 7.673, 8.936], [10.062, 9.356, 11.521], [9.21, 10.512, 12.301], [6.889, 5.841, 12.504], [8.988, 2.471, 12.06], [7.343, 4.355, 11.972], [2.222, 8.836, 10.888], [9.304, 6.249, 5.432], [7.235, 2.443, 5.85], [7.643, 9.903, 6.251], [7.726, 0.898, 5.56], [8.639, 3.524, 9.746], [0.996, 3.135, 10.619], [0.268, 4.088, 5.515], [0.856, 7.983, 5.617], [8.338, 4.913, 23.6], [4.459, 4.547, 19.763], [1.794, 3.16, 23.224], [10.505, 5.157, 14.454], [8.336, 1.414, 23.595], [0.323, 10.162, 21.838], [9.709, 8.411, 22.125], [4.302, 1.442, 20.009], [9.606, 3.188, 17.87], [0.321, 3.163, 21.836], [5.069, 8.353, 17.939], [9.415, 10.465, 17.855], [9.588, 5.02, 20.094], [3.046, 10.168, 21.64], [1.364, 8.418, 19.784], [1.795, 10.161, 23.226], [1.795, 6.66, 23.219], [7.046, 6.661, 23.227], [6.871, 4.461, 16.697], [2.973, 3.171, 19.53], [4.461, 8.413, 22.122], [2.688, 9.835, 19.653], [3.089, 8.413, 23.592], [8.257, 10.272, 19.434], [8.188, 6.554, 19.529], [6.452, 6.93, 18.562], [7.042, 3.16, 23.224], [4.298, 6.377, 17.225], [8.42, 3.207, 19.553], [2.854, 2.633, 15.893], [0.646, 1.412, 23.652], [7.092, 1.735, 19.133], [3.089, 4.91, 23.59], [9.709, 1.411, 22.124], [0.161, 1.459, 18.059], [5.898, 8.415, 23.652], [5.571, 3.16, 21.834], [6.054, 1.355, 16.381], [9.533, 1.437, 19.999], [2.006, 2.161, 13.883], [5.326, 1.051, 18.294], [3.048, 6.663, 21.636], [2.428, 7.847, 14.957], [5.574, 6.663, 21.838], [4.456, 1.41, 22.124], [0.648, 4.914, 23.65], [8.971, 8.409, 19.939], [8.297, 10.162, 21.641], [7.044, 10.161, 23.224], [9.707, 4.912, 22.125], [8.339, 8.411, 23.598], [5.589, 5.111, 18.181], [0.648, 8.409, 23.65], [0.818, 6.475, 19.286], [2.562, 6.235, 16.154], [4.02, 2.732, 17.653], [2.964, 5.446, 14.059], [1.374, 1.496, 16.505], [7.13, 4.711, 19.449], [8.296, 6.661, 21.642], [0.323, 6.661, 21.83], [5.897, 4.911, 23.649], [6.479, 9.785, 18.599], [0.391, 6.257, 15.368], [4.46, 4.911, 22.12], [5.895, 1.411, 23.65], [3.042, 3.157, 21.637], [3.088, 1.413, 23.6], [1.625, 6.956, 17.638], [8.293, 3.165, 21.64], [4.225, 8.55, 19.96], [5.575, 10.162, 21.831], [1.749, 1.336, 19.288], [5.529, 8.715, 16.136], [10.556, 2.519, 14.361], [2.041, 4.254, 16.343], [10.208, 8.131, 12.502], [1.249, 6.809, 13.319], [2.208, 1.696, 11.784], [4.047, 0.7, 11.875], [7.289, 10.231, 15.63], [5.479, 5.512, 13.277], [9.288, 4.898, 16.333], [6.657, 2.977, 15.188], [8.763, 3.078, 15.031], [9.515, 6.374, 18.06], [4.187, 8.625, 14.19], [1.721, 4.676, 19.378], [3.85, 10.11, 17.949], [8.195, 8.326, 14.251]]}, "notes_on_the_results": {"known_limit": "Where our DFT code holds a lanthanide's 4f shell in the core, it uses pslibrary's PAW files with an added f projector. That projector was set by agreement with VASP, so a repeat in VASP isn't wholly independent. "}, "run_times": ["melt and quench of 2 cells with the learned potential PET-MAD, 64 runs (162 atoms): 2,277 to 5,205 s each on 4 vCPUs (AMD EPYC, Intel Xeon).", "r²SCAN relaxation in our DFT code, 122 runs (162 atoms): 187 to 1,549 s each on 16 vCPUs (AMD EPYC, Intel Xeon).", "HSE06 single point in our DFT code, 3 runs (162 atoms): 560 to 1,473 s each on 16 vCPUs (AMD EPYC, Intel Xeon)."]}